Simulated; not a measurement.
{"formula": "C14H16N2O4", "space_group": "Pc", "property": "electric field gradients and quadrupole couplings", "method": {"name": "r²SCAN+rVV10", "program": "dft", "known_error": "In our tests on 74 crystals, 83 quadrupole couplings of various elements lay typically 10% from the measured ones, and within 25% four times in five, though small ones can be far off."}, "notes": ["The gradients are for atoms at rest. Vzz is the tensor's principal value of largest size. A coupling is the size of eQVzz/h, for the isotope's tabulated quadrupole moment Q (Stone, IAEA, INDC(NDS)-0833, 2021). A site's number counts its element's sites in the structure's order.", "Our tests had no ²H, and no ¹⁴N in a molecule. Where water or a CH₃, NH₃ or NH₄ group turns, a measured coupling is an average, and can be far smaller.", "The remaining notes are on the crystal's structure and ground state.", "In a crystal of molecules, the gap in r²SCAN+rVV10 was typically 35 to 45% narrower than by G₀W₀ in our tests."], "caution": "The crystal's structure or ground state is in some doubt; see the notes after the results.", "structure": {"cell": {"a": 3.651, "b": 8.222, "c": 21.582, "beta": 97.15}, "sites": [["C", "2a", 0, -0.008, 0], ["C", "2a", 0.0396, 0.1587, 0.9901], ["C", "2a", 0.0773, 0.3643, 0.146], ["C", "2a", 0.0453, 0.1149, 0.4519], ["C", "2a", 0.1085, 0.244, 0.1021], ["C", "2a", 0.1242, 0.2097, 0.9317], ["C", "2a", 0.165, 0.094, 0.8866], ["C", "2a", 0.4355, 0.405, 0.3418], ["C", "2a", 0.5825, 0.4745, 0.7991], ["C", "2a", 0.7443, 0.0215, 0.2289], ["C", "2a", 0.7476, 0.1165, 0.6836], ["C", "2a", 0.8269, 0.4555, 0.5711], ["C", "2a", 0.8538, 0.4332, 0.0238], ["C", "2a", 0.9987, 0.2791, 0.0392], ["H", "2a", 0.0199, 0.2454, 0.4573], ["H", "2a", 0.1698, 0.3371, 0.9222], ["H", "2a", 0.1659, 0.3425, 0.1953], ["H", "2a", 0.2327, 0.1297, 0.8409], ["H", "2a", 0.2273, 0.1264, 0.1158], ["H", "2a", 0.226, 0.1902, 0.3473], ["H", "2a", 0.3533, 0.4044, 0.7749], ["H", "2a", 0.5809, 0.1228, 0.2086], ["H", "2a", 0.636, 0.0197, 0.7711], ["H", "2a", 0.721, 0.4649, 0.2637], ["H", "2a", 0.7686, 0.3897, 0.8258], ["H", "2a", 0.7106, 0.335, 0.5619], ["H", "2a", 0.7557, 0.4657, 0.976], ["H", "2a", 1.0248, 0.0636, 0.2433], ["H", "2a", 0.9309, 0.3384, 0.6767], ["H", "2a", 0.9311, 0.0535, 0.5442], ["O", "2a", 0.3166, 0.2689, 0.314], ["O", "2a", 0.4172, 0.4316, 0.3972], ["O", "2a", 0.5943, 0.1123, 0.63], ["O", "2a", 0.9366, 0.2426, 0.7083], ["N", "2a", 0.1261, 0.0653, 0.3961], ["N", "2a", 0.9397, 0.488, 0.6312]], "relaxed_in": "r²SCAN+rVV10", "starting_structure": "a measured one from the Crystallography Open Database"}, "values": {"sites": {"C1": {"Vzz_1e21_V_per_m2": 3.14, "asymmetry": 0.14}, "C2": {"Vzz_1e21_V_per_m2": 3.43, "asymmetry": 0.31}, "C3": {"Vzz_1e21_V_per_m2": 2.88, "asymmetry": 0.71}, "C4": {"Vzz_1e21_V_per_m2": 3.18, "asymmetry": 0.76}, "C5": {"Vzz_1e21_V_per_m2": 3.07, "asymmetry": 0.12}, "C6": {"Vzz_1e21_V_per_m2": 3.1, "asymmetry": 0.15}, "C7": {"Vzz_1e21_V_per_m2": 2.82, "asymmetry": 0.7}, "C8": {"Vzz_1e21_V_per_m2": 3.98, "asymmetry": 0.75}, "C9": {"Vzz_1e21_V_per_m2": 0.78, "asymmetry": 0.18}, "C10": {"Vzz_1e21_V_per_m2": 0.65, "asymmetry": 0.58}, "C11": {"Vzz_1e21_V_per_m2": 3.87, "asymmetry": 0.77}, "C12": {"Vzz_1e21_V_per_m2": 3.21, "asymmetry": 0.74}, "C13": {"Vzz_1e21_V_per_m2": 3.22, "asymmetry": 0.18}, "C14": {"Vzz_1e21_V_per_m2": 3.4, "asymmetry": 0.33}, "H1": {"Vzz_1e21_V_per_m2": 2.78, "asymmetry": 0.07, "isotope": "2H", "quadrupole_coupling_size_MHz": 0.192, "highest_NQR_line_MHz": 0.148}, "H2": {"Vzz_1e21_V_per_m2": 2.69, "asymmetry": 0.07, "isotope": "2H", "quadrupole_coupling_size_MHz": 0.186, "highest_NQR_line_MHz": 0.143}, "H3": {"Vzz_1e21_V_per_m2": 2.74, "asymmetry": 0.08, "isotope": "2H", "quadrupole_coupling_size_MHz": 0.189, "highest_NQR_line_MHz": 0.146}, "H4": {"Vzz_1e21_V_per_m2": 2.79, "asymmetry": 0.08, "isotope": "2H", "quadrupole_coupling_size_MHz": 0.193, "highest_NQR_line_MHz": 0.149}, "H5": {"Vzz_1e21_V_per_m2": 2.69, "asymmetry": 0.08, "isotope": "2H", "quadrupole_coupling_size_MHz": 0.186, "highest_NQR_line_MHz": 0.143}, "H6": {"Vzz_1e21_V_per_m2": 1.36, "asymmetry": 0.25, "isotope": "2H", "quadrupole_coupling_size_MHz": 0.094, "highest_NQR_line_MHz": 0.076}, "H7": {"Vzz_1e21_V_per_m2": 2.72, "asymmetry": 0.01, "isotope": "2H", "quadrupole_coupling_size_MHz": 0.188, "highest_NQR_line_MHz": 0.142}, "H8": {"Vzz_1e21_V_per_m2": 2.91, "asymmetry": 0.02, "isotope": "2H", "quadrupole_coupling_size_MHz": 0.201, "highest_NQR_line_MHz": 0.152}, "H9": {"Vzz_1e21_V_per_m2": 2.85, "asymmetry": 0.02, "isotope": "2H", "quadrupole_coupling_size_MHz": 0.197, "highest_NQR_line_MHz": 0.149}, "H10": {"Vzz_1e21_V_per_m2": 2.85, "asymmetry": 0.03, "isotope": "2H", "quadrupole_coupling_size_MHz": 0.197, "highest_NQR_line_MHz": 0.149}, "H11": {"Vzz_1e21_V_per_m2": 2.87, "asymmetry": 0.02, "isotope": "2H", "quadrupole_coupling_size_MHz": 0.198, "highest_NQR_line_MHz": 0.15}, "H12": {"Vzz_1e21_V_per_m2": 2.74, "asymmetry": 0.06, "isotope": "2H", "quadrupole_coupling_size_MHz": 0.189, "highest_NQR_line_MHz": 0.144}, "H13": {"Vzz_1e21_V_per_m2": 2.67, "asymmetry": 0.07, "isotope": "2H", "quadrupole_coupling_size_MHz": 0.185, "highest_NQR_line_MHz": 0.142}, "H14": {"Vzz_1e21_V_per_m2": 2.81, "asymmetry": 0.01, "isotope": "2H", "quadrupole_coupling_size_MHz": 0.195, "highest_NQR_line_MHz": 0.146}, "H15": {"Vzz_1e21_V_per_m2": 1.6, "asymmetry": 0.22, "isotope": "2H", "quadrupole_coupling_size_MHz": 0.11, "highest_NQR_line_MHz": 0.089}, "H16": {"Vzz_1e21_V_per_m2": 2.75, "asymmetry": 0.08, "isotope": "2H", "quadrupole_coupling_size_MHz": 0.19, "highest_NQR_line_MHz": 0.146}, "O1": {"Vzz_1e21_V_per_m2": 11.5, "asymmetry": 0.13, "isotope": "17O", "quadrupole_coupling_size_MHz": 7.15, "highest_NQR_line_MHz": 2.14}, "O2": {"Vzz_1e21_V_per_m2": -14.8, "asymmetry": 0.11, "isotope": "17O", "quadrupole_coupling_size_MHz": 9.19, "highest_NQR_line_MHz": 2.75}, "O3": {"Vzz_1e21_V_per_m2": -14.8, "asymmetry": 0.08, "isotope": "17O", "quadrupole_coupling_size_MHz": 9.18, "highest_NQR_line_MHz": 2.75}, "O4": {"Vzz_1e21_V_per_m2": 12.0, "asymmetry": 0.15, "isotope": "17O", "quadrupole_coupling_size_MHz": 7.44, "highest_NQR_line_MHz": 2.22}, "N1": {"Vzz_1e21_V_per_m2": -7.86, "asymmetry": 0.23, "Vzz_axis": "at 59° to its shortest bond (to C)", "isotope": "14N", "quadrupole_coupling_size_MHz": 3.89, "highest_NQR_line_MHz": 3.14}, "N2": {"Vzz_1e21_V_per_m2": -8.02, "asymmetry": 0.25, "Vzz_axis": "at 58° to its shortest bond (to C)", "isotope": "14N", "quadrupole_coupling_size_MHz": 3.97, "highest_NQR_line_MHz": 3.22}}}, "ground_state": {"method": "r²SCAN+rVV10", "program": "dft", "energy_above_hull_meV_per_atom": 164, "magnetic_order": "none"}, "notes_on_the_results": {"notes": ["By Löwdin's projections, N1's p orbital along the axis of Vzz holds 1.53 electrons, and the two across it 1.18 each on average; N2's p orbital along the axis of Vzz holds 1.54 electrons, and the two across it 1.18 each on average. These counts move charge from anions to cations, so they compare only between sites with like neighbours, and to about 0.03 electron. In our tests such counts followed large changes of a gradient, but not always those of about 10%.", "The remaining notes are on the crystal's structure and ground state.", "The crystal's relaxation moved far from the starting structure.", "Its volume ends 10% smaller and its cell's a ends 6% shorter than in the measured structure from which it began. The calculation leaves out thermal and zero-point expansion."]}, "run_times": {"this_property": ["r²SCAN+rVV10 single point with electric field gradients (72 atoms, 60 k-points): 28 s on 16 vCPUs (AMD EPYC).", "r²SCAN+rVV10 single point (72 atoms, 60 k-points): 43 s on 16 vCPUs (AMD EPYC).", "Together these used 19 vCPU-minutes."]}}